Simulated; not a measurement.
{"formula": "InP", "space_group": "F-43m", "property": "relaxed structure and ground state", "method": {"name": "revPBE", "program": "dft", "in_general": "The crystal is relaxed with density functional theory in a plane-wave PAW code, using revPBE, a GGA functional, with spin. DFT starts from a learned potential's guess (PET-MAD or PET-OMat) where that lies near the starting structure, and from the starting structure too where the guess goes far. A few collinear magnetic orders are tried wherever a moment survives, and the relaxation keeps the starting symmetry unless such an order lowers it. All this is at 0 K, for perfectly ordered crystals, without zero-point energy, spin–orbit coupling, a Hubbard U or long-range dispersion forces."}, "structure": {"cell": {"a": 6.001}, "sites": [["In", "4a", 0, 0, 0], ["P", "4c", 0.25, 0.25, 0.25]], "relaxed_in": "revPBE", "starting_structure": "a measured one from the Crystallography Open Database", "before_relaxation": {"space_group": "F-43m", "cell": {"a": 5.869}, "sites": [["In", "4a", 0, 0, 0], ["P", "4c", 0.25, 0.25, 0.25]]}}, "values": {"volume_Å3_per_atom": 27.02, "density_g_per_cm3": 4.48, "formation_energy_eV_per_atom": -0.245, "band_gap_eV": 0.43, "least_direct_gap_eV": 0.43, "magnetic_order": "none"}, "measured": ["Measured at an unlisted temperature: a = 5.869 Å (Wyckoff, Crystal Structures, volume 1, 1963; COD 9008852). The relaxed volume is 6.9% larger."], "notes_on_the_results": {"notes": ["Relaxed InP: space group F-43m, 2 atoms in the primitive cell, 27.02 Å³ per atom, 4.48 g/cm³", "Neighbours: In has 4 P at 2.60 Å [InP₄ tetrahedron]. P has 4 In at 2.60 Å.", "Formation energy: −0.245 eV per atom, from tetragonal In (space group I4/mmm) and black P (space group Cmce; measured enthalpies start from red P or else from white P, which lies higher).", "Magnetism: no moments survive from a start with parallel spins.", "Band gap (revPBE): 0.43 eV, direct, at Γ."]}, "run_times": {"this_calculation": ["revPBE single point, 2 runs (2 atoms): 1 s (6×6×6 k-mesh, spin-polarised) and 1 s (9×9×9 k-mesh) on 4 vCPUs (Intel Xeon).", "revPBE relaxation (2 atoms, 7×7×7 k-mesh, 4 steps): 3 s on 4 vCPUs (Intel Xeon).", "revPBE single point with band energies, 2 runs (2 atoms, 432 k-points): 1 s (bands at 2 k-points) and 3 s (bands at 96 k-points) on 4 vCPUs (Intel Xeon).", "Together these used 36 vCPU-seconds."]}}